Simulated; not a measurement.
{"formula": "NiAu2Ga2", "space_group": "P2_1/m", "property": "Bader charges", "method": {"name": "r²SCAN, with Bader's analysis of the density", "program": "our DFT code", "known_error": "In our tests on over 100 crystals, our DFT code's and VASP's mean charges of an element differed by 0.01 e in the median, and by about 0.3 e at most, in perchlorates, where our DFT code's match a calculation with all the electrons."}, "notes": ["Sites are numbered by element in the order of the structure's list, and are given only where an element's atoms differ by 0.05 e or more.", "A Bader charge is not an oxidation state: in a salt it's usually smaller, and in an alloy it also counts how the atoms share the space.", "Our own script averages the atoms' charges, and gives any maximum of the density on a bond between two like atoms of a non-metal or metalloid to those atoms.", "Electrons between the atoms, as in an electride, count as an atom's unless the density has a maximum there.", "The values leave out spin–orbit coupling."], "structure": {"cell": {"a": 5.861, "b": 3.896, "c": 7.488, "beta": 110.95}, "sites": [["Ni", "2e", 0.019, 0.25, 0.1128], ["Au", "2e", 0.3119, 0.25, 0.4899], ["Au", "2e", 0.3182, 0.25, 0.9096], ["Ga", "2e", 0.7207, 0.25, 0.7912], ["Ga", "2e", 0.8323, 0.25, 0.3446]], "relaxed_in": "r²SCAN", "starting_structure": "a calculated one from the Alexandria database"}, "values": {"mean_charges_e": {"Ni": -0.12, "Au": -0.58, "Ga": 0.63}, "charges_of_unlike_sites_e": {"Au1": -0.69, "Au2": -0.46, "Ga1": 0.57, "Ga2": 0.7}, "mean_basin_volumes_Å3": {"Ni": 11.8, "Au": 20.7, "Ga": 13.3}}, "ground_state": {"method": "r²SCAN", "program": "our DFT code", "energy_above_hull_meV_per_atom": 44, "magnetic_order": "none"}, "run_times": {"this_property": ["Our DFT code, r²SCAN single point with Bader charges (10 atoms, 560 k-points): 21 s on 16 vCPUs (AMD EPYC)."]}}